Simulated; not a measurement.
{"formula": "CsFeBP2O8(OH)", "space_group": "P2_1/c", "property": "relaxed structure and formation energy", "method": {"name": "r²SCAN+U (U = 2.5 eV on Fe)", "program": "dft", "known_error": "On oxides and halides with a U in our tests, it missed measured formation enthalpies by 0.03 eV per atom and volumes by 1% on average. Its competing phases and elements may have used any of our builds. Put on one zero, their energies agreed within 0.13 meV per atom in nine of ten, but about one magnetic run in fifty ended in another state."}, "notes": ["The hull is built from a list of measured and predicted phases of these elements, in the same method. Most of those were relaxed by a learned potential and then loosely by DFT, which in a few left the potential's cell as it was.", "The energies of the metals with a U, and of O₂, F₂ and Cl₂, each have a shift that is fitted to measured formation enthalpies.", "A label such as P1 counts that element's sites, in the structure's order.", "Our list of phases has no other structure of this formula, so none was compared.", "In our tests on oxides, the gap in r²SCAN with a U missed measured ones by 0.5 eV on average, and was about as often too wide as too narrow.", "r²SCAN+U can choose the wrong magnetic order, or give one to a crystal that really has none."], "structure": {"cell": {"a": 9.436, "b": 8.641, "c": 9.825, "beta": 103.13}, "sites": [["Cs", "4e", 0.1938, 0.1108, 0.0559], ["Fe", "4e", 0.204, 0.6562, 0.9307], ["H", "4e", 0.4043, 0.0646, 0.511], ["B", "4e", 0.3409, 0.0433, 0.6974], ["P", "4e", 0.0746, 0.569, 0.203], ["P", "4e", 0.4185, 0.7321, 0.7174], ["O", "4e", 0.0717, 0.5099, 0.8105], ["O", "4e", 0.0843, 0.6641, 0.0748], ["O", "4e", 0.1012, 0.665, 0.3374], ["O", "4e", 0.1964, 0.0592, 0.7263], ["O", "4e", 0.3183, 0.0378, 0.543], ["O", "4e", 0.3445, 0.6317, 0.8077], ["O", "4e", 0.3543, 0.7154, 0.5621], ["O", "4e", 0.4177, 0.1849, 0.7528], ["O", "4e", 0.4211, 0.5945, 0.263]], "relaxed_in": "r²SCAN+U (U = 2.5 eV on Fe)", "before_relaxation": {"source": "a measured one from the Crystallography Open Database", "space_group": "P2_1/c", "cell": {"a": 9.351, "b": 8.631, "c": 9.763, "beta": 102.58}, "sites": [["Cs", "4e", 0.1952, 0.1101, 0.0524], ["Fe", "4e", 0.2056, 0.6554, 0.9277], ["H", "4e", 0.382, 0.092, 0.525], ["B", "4e", 0.3413, 0.0433, 0.6948], ["P", "4e", 0.0737, 0.5715, 0.2007], ["P", "4e", 0.4197, 0.733, 0.7132], ["O", "4e", 0.0748, 0.505, 0.8137], ["O", "4e", 0.0863, 0.6675, 0.0735], ["O", "4e", 0.1011, 0.6667, 0.3358], ["O", "4e", 0.194, 0.0588, 0.7225], ["O", "4e", 0.3236, 0.0373, 0.5406], ["O", "4e", 0.3411, 0.631, 0.7992], ["O", "4e", 0.3601, 0.7182, 0.5566], ["O", "4e", 0.4155, 0.1857, 0.7545], ["O", "4e", 0.4206, 0.5944, 0.262]]}}, "values": {"formation_energy_eV_per_atom": -2.338, "energy_above_hull_meV_per_atom": 0, "band_gap_eV": 3.03, "gap_is_direct": true, "least_direct_gap_eV": 3.03, "density_g_per_cm3": 3.46, "volume_Å3_per_atom": 13.0, "magnetic_order": "antiferromagnetic", "kind_of_order_is_decided_in_this_method": true, "net_moment_μB_per_formula_unit": 0.0, "dimensions_of_bonding": 3, "is_polar": false, "nearest_neighbours_Å": {"H–O": 0.96, "B–O": 1.46, "P–O": 1.51, "Fe–O": 1.94, "Cs–O": 3.08}, "neighbours": {"Cs": "11 O at 3.08 to 3.67 Å [3 more O at 3.99 to 4.07 Å]", "Fe": "6 O at 1.94 to 2.16 Å [FeO₆ octahedron, uneven bonds, angles 84 to 97°]", "H": "1 O at 0.96 Å, facing 1 O at 2.69 Å (O–H···O 121°)", "B": "4 O (2 at 1.46 and 2 at 1.48 Å)", "P1 and P2": "4 O at 1.51 to 1.58 Å", "O1, O2, O6 and O7": "1 P at 1.51 to 1.52 Å, 1 Fe at 1.97 to 2.02 Å (P–O–Fe 131 to 141°) and 1 Cs at 3.16 to 3.31 Å", "O3": "1 P at 1.53 Å, 1 Fe at 1.94 Å (P–O–Fe 144°) and 2 Cs at 3.19 and 3.22 Å", "O4": "1 B at 1.46 Å, 1 P at 1.58 Å (B–O–P 126°) and 2 Cs at 3.27 and 3.30 Å", "O5": "1 H at 0.96 Å, 1 B at 1.48 Å, 1 Fe at 2.16 Å (B–O–Fe 119°) and 1 Cs at 3.27 Å", "O8": "1 B at 1.46 Å, 1 P at 1.56 Å (B–O–P 132°) and 1 Cs at 3.08 Å", "O9": "1 B at 1.48 Å, 1 P at 1.56 Å (B–O–P 132°) and 1 Cs at 3.67 Å"}, "shortest_distances_of_other_pairs_Å": {"Cs–B": 3.45, "Cs–P": 3.73}, "lowest_mixture_of_other_formulas": [{"formula": "CsFeP2O7", "space_group": "P2_1/c", "share_of_atoms": 0.513, "formation_energy_eV_per_atom": -2.403, "structure_is_from": "the Materials Project"}, {"formula": "CsHB2P2O9", "space_group": "P2_1/c", "share_of_atoms": 0.167, "formation_energy_eV_per_atom": -2.464, "structure_is_from": "the Materials Project"}, {"formula": "Cs2B10O14(OH)4·H2O", "space_group": "P-1", "share_of_atoms": 0.164, "formation_energy_eV_per_atom": -2.311, "structure_is_by_analogy": true}, {"formula": "FePO4·H2O", "space_group": "C2/c", "share_of_atoms": 0.1, "formation_energy_eV_per_atom": -1.853, "structure_is_from": "the Materials Project"}, {"formula": "Fe4(PO4)3(OH)3", "space_group": "C2/c", "share_of_atoms": 0.056, "formation_energy_eV_per_atom": -1.977, "structure_is_from": "the Materials Project"}], "energy_above_that_mixture_meV_per_atom": -18}, "measured": ["Measured at an unlisted temperature: a = 9.351 Å, b = 8.631 Å, c = 9.763 Å and β = 102.58° (Engelhardt and Kniep, Zeitschrift für Kristallographie - New Crystal Structures 214, 443, 1999; COD 8101627). The relaxed volume is 1.4% larger. In the measured cell, the relaxed fractional coordinates put every atom but H within 0.09 Å of its measured place, and every H within 0.37 Å. A measured place of H is often rough, above all where it was found with X-rays, which hardly see H and put it too near the atom that it is bonded to.", "Measured: volume 12.82 Å³/atom (293 K, diffraction)."], "notes_on_the_results": {"notes": ["DFT reaches this structure both by itself and after a learned potential has taken the relaxation's first steps. No distortion of lower symmetry was looked for, except any that an order of spins or orbitals brings, so the crystal may be unstable against one.", "Through its 6 O, Fe shares corners with 1 B and 5 P. Through its 4 O, B shares corners with 1 Fe and 3 P. Through its 4 O, P1 shares corners with 3 Fe and 1 B. Through its 4 O, P2 shares corners with 2 Fe and 2 B. That count leaves out Cs.", "The formation energy is relative to bcc Cs, Fe's fitted energy, H₂ molecules, α-rhombohedral B, black P (measured enthalpies usually start from red P or else from white P, which lies higher) and O₂'s fitted energy.", "The relaxed crystal is itself among the listed phases, one from the Materials Project, and the Materials Project or the COD lists a sample in its space group.", "Occupations of the d shells' natural orbitals, out of 1 for each spin, with U = 2.5 eV on Fe: Fe, majority 1.00 × 2, 0.99 × 3 and minority 0.22, 0.21, 0.10, 0.09, 0.07.", "The band gap is direct, at the zone-boundary point k = (0, 0.5, 0). The conduction bands are as low at the zone-boundary point k = (0, 0, 0.5), to within 0.01 eV. Here k is in the reciprocal axes of the conventional cell."]}, "run_times": {"relaxation_and_ground_state": ["The learned potential PET-OMat, first guess at the structure, which DFT may not use (60 atoms): 19 s on 4 vCPUs (AMD EPYC).", "r²SCAN+U single point, 22 runs: from 15 s (60 atoms, 18 k-points, light settings) to 67 s (60 atoms, 60 k-points, spin-polarised) on 16 vCPUs (AMD EPYC), summing to 9.7 min.", "r²SCAN+U relaxation, 2 runs (60 atoms, spin-polarised): 45 s (8 k-points, 10 steps) and 77 s (18 k-points, 8 steps) on 16 vCPUs (AMD EPYC).", "r²SCAN+U single point with band energies, 2 runs (60 atoms, 60 k-points, spin-polarised): 2.0 min (bands at 59 k-points) and 2.1 min (bands at 70 k-points) on 16 vCPUs (AMD EPYC).", "Together these used 4.2 vCPU-hours."]}}